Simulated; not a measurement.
{"formula": "ZrCuGeSb", "space_group": "P4/nmm", "property": "Mössbauer parameters", "of": {"nucleus": "121Sb"}, "method": {"name": "r²SCAN", "program": "dft", "known_error": "In our tests its isomer shifts missed 16 measured ones by 0.5 mm/s on average, and its quadrupole couplings missed 83 measured ones of various elements, three of them Sb's, by 10% in the median."}, "notes": ["The parameters are for atoms at rest. Velocities are for the γ ray of 37.13 keV. The coupling is eQVzz, for the ground level's tabulated quadrupole moment Q of −543 mb (Stone, IAEA, INDC(NDS)-0833, 2021).", "The isomer shift is against InSb, from the density at the nucleus by a straight line that is fitted to the measured shifts of 16 sites. In our tests that line put InSb itself at +0.47 mm/s, and not at zero. How well it ranks similar crystals hasn't been tested.", "Spin–orbit coupling is left out, which can move the gradients at and beside Sb. In our tests it moved some heavy elements' by next to nothing, and Bi's in Bi₂Se₃ by over half."], "structure": {"origin_choice": 2, "cell": {"a": 3.869, "c": 10.045}, "sites": [["Zr", "2c", 0.25, 0.25, 0.2863], ["Cu", "2a", 0.75, 0.25, 0], ["Ge", "2b", 0.75, 0.25, 0.5], ["Sb", "2c", 0.25, 0.25, 0.8208]], "relaxed_in": "r²SCAN", "starting_structure": "a calculated one from the Alexandria database"}, "values": {"sites": {"Sb": {"isomer_shift_mm_per_s": 1.88, "quadrupole_coupling_mm_per_s": -5.64, "Vzz_1e21_V_per_m2": 12.9, "asymmetry": 0, "Vzz_axis": "along c"}}}, "ground_state": {"method": "r²SCAN", "program": "dft", "energy_above_hull_meV_per_atom": 41, "magnetic_order": "none"}, "notes_on_the_results": {"notes": ["By Löwdin's projections, Sb's valence shell holds 1.54 s and 3.92 p electrons, of which the p orbital along the axis of Vzz holds 1.27 electrons, and the two across it 1.32 each on average. These counts move charge from anions to cations, so they compare only between sites with like neighbours, and to about 0.03 electron. In our tests an imbalance of under 0.2 electron followed the gradient poorly. In a few test crystals an s electron was worth about −19 mm/s of shift, and a p electron +1."]}, "run_times": {"this_property": ["r²SCAN single point with electric field gradients (8 atoms, 2,700 k-points): 18 s on 16 vCPUs (AMD EPYC).", "r²SCAN single point with electric field gradients (8 atoms, 1,296 k-points): 24 s on 4 vCPUs (AMD EPYC).", "r²SCAN single point (8 atoms, 588 k-points): 17 s on 4 vCPUs (AMD EPYC).", "Together these used 7.5 vCPU-minutes."]}}